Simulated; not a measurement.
{"material": "amorphous Al₂O₃", "defect": "interstitial Br", "method": "These results are calculated by density functional theory, in the hybrid HSE06 unless a key names another functional. The film is modelled by 6 periodic cells, with no surface, which were chosen from 8 for a low energy and a wide gap. First the learned potential PET-MAD-S 1.6 quenched them from the melt at about 60 K/ps, with springs to keep hot anions from pairing. r²SCAN then aged each by keeping whichever of over 100 local disturbances lowered it, and r²SCAN+rVV10 relaxed it to zero stress. Plain r²SCAN then relaxed its atoms once more. Each site is a random hollow of a cell. The film only relaxes about the defect, and isn't melted or annealed with it, so an impurity that was there during growth may be bonded otherwise. The search can move the defect by a bond or more, and to another place at each charge. Our plane-wave PAW DFT code relaxed each charge at fixed volume and spin, first in r²SCAN (500 eV) from distorted starts and from the neighbouring charges' structures, and then in HSE06 (450 eV) from the best of those, at the k-point (¼, ¼, ¼), with Γ too for the band edges. Spin–orbit coupling and zero-point motion are left out. Charged cells have Kumagai and Oba's correction, and vertical levels that of Gake et al., both in our own code, with the film's dielectric constants from perturbation theory in r²SCAN, at Γ in one to three of its cells.", "known_error": "In our tests, mostly on vacancies, H and main-group guests in oxides and nitrides, a site's thermodynamic level in HSE06 moved by 0.05 eV in VASP at the same structures (root mean square), by 0.2 in a cell four times as large, and by 0.2 with 60% more starts, which moved a mean of six sites by 0.1. Most hardly moved, and a few by 1 eV or more. Those starts moved HSE06's vertical levels by 0.4 eV, and formation energies in both HSE06 and r²SCAN by 0.2, apart from two sites in Si₃N₄. Where we compared them, HSE06's gaps of such cells lay from about 1.5 eV under measured ones (SiO₂ and AlN) to about 1 over (Nb₂O₅), so whether a level near an edge is in a real film's gap isn't settled.", "check_against_measurements": "In HSE06, eleven vertical levels in amorphous oxides were 0.9 eV from measured absorption, photoemission and detrapping energies (root mean square), which misses our bar of 0.6, though an absorption also has the attraction that these leave out. The error in a change was 1.2 eV, against 2.1 for predicting none. HSE06's thermodynamic levels in two silicate glasses failed against redox potentials in melts: under 80% of pairs were in order, and changes were worse than predicting none. A melt compensates each charge and these cells don't, and the errors follow the defect's charge, by about 1 eV for each unit.", "definitions": "A level is the Fermi level at which two relaxed charges are equal in energy, whatever barrier lies between them. A vertical level keeps the atoms of its first charge, and has no attraction between electron and hole. Each method's edges are its own highest filled and lowest empty levels of the same cell with nothing added. They can be tail states, and they and the film's own traps can lie on the miscoordinated atoms that a fast quench leaves. U is the level at which a charge gains an electron less that at which it loses one. It is given only at sites where every carrier is on or beside the defect, so its mean needn't be the difference of the mean levels. A carrier counts as spread if under about half of it lies in a sphere of 15 atoms' volume. So small a cell can't hold a shallow, hydrogen-like state. A state with no unpaired electron is spin-restricted. Each method has its own state of each charge, which is the lowest that it found, except that one with a spread carrier has to be 0.7 eV lower to count, and one with a carrier trapped elsewhere 0.5 eV. Charges that weren't tried can be lower, as the film itself can trap further carriers. A bond is any contact within 0.45 Å of the covalent radii's sum that no third atom bridges at over 80°. Formation energies have the Fermi level at the method's own valence edge, and exchange atoms with solid Br₂. They leave out what the glass itself gained, where undoing the defect shows a gain. An atom's spin or share is that in its Voronoi cell.", "charges_tried": ["+1", "0", "−1"], "site": "6 of 6", "place_angstrom": [2.39, 5.01, 0.1], "the_host_cells_atoms_by_number_of_bonds_in_r2scan": {"Al": {"4": 23, "5": 18, "6": 3}, "O": {"2": 2, "3": 60, "4": 4}}, "structure_before_relaxing_made_from_the_r2scan_host": {"lattice_angstrom": [[10.379, -0.126, -0.168], [-0.122, 10.994, 0.298], [-0.164, 0.294, 10.325]], "positions_angstrom": {"Al1": [9.37, 5.5, 9.98], "Al2": [4.65, 4.14, 8.92], "Al3": [6.24, 9.67, 0.53], "Al4": [5.31, 1.0, 8.33], "Al5": [2.15, 4.43, 6.67], "Al6": [9.16, 10.41, 7.39], "Al7": [10.15, 7.38, 1.06], "Al8": [6.72, 7.25, 6.27], "Al9": [5.57, 5.66, 3.26], "Al10": [0.75, 8.6, 6.04], "Al11": [1.83, 10.7, 7.97], "Al12": [3.55, 9.36, 9.43], "Al13": [1.16, 7.33, 8.89], "Al14": [2.05, 1.73, 5.33], "Al15": [7.47, 1.43, 6.8], "Al16": [10.28, 11.08, 3.56], "Al17": [8.65, 8.2, 3.78], "Al18": [3.04, 5.98, 4.01], "Al19": [3.95, 3.55, 1.84], "Al20": [4.0, 6.62, 7.93], "Al21": [2.92, 0.42, 2.65], "Al22": [7.67, 2.97, 0.29], "Al23": [0.22, 1.63, 0.87], "Al24": [8.01, 4.48, 5.14], "Al25": [8.55, 0.62, 9.44], "Al26": [1.61, 8.7, 3.57], "Al27": [1.1, 4.72, 2.21], "Al28": [7.91, 8.29, 9.04], "Al29": [9.87, 2.8, 3.22], "Al30": [7.86, 5.78, 2.03], "Al31": [0.35, 6.05, 4.68], "Al32": [4.38, 8.55, 2.34], "Al33": [7.7, 0.39, 2.15], "Al34": [0.78, 10.07, 10.88], "Al35": [10.03, 5.36, 7.37], "Al36": [4.69, 3.72, 5.64], "Al37": [6.99, 10.04, 4.84], "Al38": [2.98, 2.4, 10.17], "Al39": [3.97, 9.02, 6.15], "Al40": [5.11, 0.81, 4.88], "Al41": [5.52, 6.89, 0.17], "Al42": [7.06, 4.31, 7.69], "Al43": [6.58, 2.65, 3.2], "Al44": [0.52, 2.28, 8.1], "O45": [4.55, 5.19, 4.71], "O46": [7.18, 8.22, 4.81], "O47": [6.41, 8.48, 9.95], "O48": [0.77, 9.97, 4.61], "O49": [6.97, 5.53, 6.29], "O50": [1.69, 1.3, 7.05], "O51": [0.57, 3.09, 1.83], "O52": [8.92, 2.34, 10.09], "O53": [8.6, 4.95, 8.4], "O54": [5.81, 9.51, 2.21], "O55": [10.44, 4.52, 3.46], "O56": [5.61, 1.06, 6.58], "O57": [8.2, 3.13, 3.87], "O58": [7.76, 3.13, 6.46], "O59": [5.17, 9.98, 5.28], "O60": [2.89, 7.78, 8.69], "O61": [2.81, 4.63, 2.67], "O62": [3.76, 3.77, 0.11], "O63": [8.71, 7.18, 10.12], "O64": [7.9, 10.87, 6.22], "O65": [0.64, 3.85, 7.33], "O66": [8.39, 4.48, 0.94], "O67": [7.63, 10.67, 0.83], "O68": [3.2, 5.08, 7.87], "O69": [5.5, 3.97, 2.48], "O70": [1.29, 2.3, 9.73], "O71": [0.74, 8.18, -0.24], "O72": [4.92, 7.58, 6.72], "O73": [1.93, 5.6, 5.42], "O74": [5.42, 2.56, 4.56], "O75": [4.33, 7.06, 3.25], "O76": [9.32, 1.2, 2.35], "O77": [6.41, 3.8, 9.38], "O78": [3.05, 9.62, 2.83], "O79": [6.94, 1.99, 1.59], "O80": [3.31, 0.85, 4.36], "O81": [7.06, 1.18, 8.53], "O82": [4.19, 8.06, 0.6], "O83": [9.46, 1.14, 7.66], "O84": [2.98, 3.16, 5.77], "O85": [8.5, 10.0, 3.59], "O86": [2.47, 8.45, 5.41], "O87": [6.21, 6.28, 1.62], "O88": [0.34, 5.85, 1.19], "O89": [2.14, 10.47, 9.74], "O90": [10.05, 7.63, 4.68], "O91": [1.61, 6.89, 3.4], "O92": [10.93, 8.78, 1.91], "O93": [3.58, 1.74, 1.61], "O94": [5.32, 3.91, 7.24], "O95": [10.02, 11.2, 10.48], "O96": [4.12, 2.17, 8.88], "O97": [3.39, 10.0, 7.56], "O98": [0.5, 5.73, 9.14], "O99": [4.87, 10.58, 9.69], "O100": [1.16, 11.48, 2.37], "O101": [6.63, 0.63, 3.67], "O102": [5.1, 6.08, 9.18], "O103": [7.79, 7.94, 7.4], "O104": [0.53, 7.24, 7.24], "O105": [0.4, 9.88, 7.29], "O106": [7.31, 5.49, 3.72], "O107": [0.53, 1.77, 4.43], "O108": [8.49, 9.93, 8.92], "O109": [8.81, 7.24, 2.33], "O110": [9.52, 5.26, 5.68], "Br111": [2.39, 5.01, 0.1]}}, "gap_in_hse06_ev": 5.28, "gap_in_r2scan_ev": 4.16, "levels": [{"charges": "+1/0", "above_valence_edge_in_hse06_ev": 2.05, "below_conduction_edge_in_hse06_ev": 3.22, "above_valence_edge_in_r2scan_ev": 1.03}, {"charges": "0/−1", "above_valence_edge_in_hse06_ev": 1.57, "below_conduction_edge_in_hse06_ev": 3.71, "above_valence_edge_in_r2scan_ev": 0.76}, {"charges": "+1/−1", "above_valence_edge_in_hse06_ev": 1.81, "below_conduction_edge_in_hse06_ev": 3.47, "above_valence_edge_in_r2scan_ev": 0.9}], "vertical_levels": [{"from_charge": "+1", "to_charge": "0", "above_valence_edge_in_hse06_ev": 5.5, "below_conduction_edge_in_hse06_ev": -0.23, "notes_on_hse06": ["Here it lies within the conduction band."]}, {"from_charge": "0", "to_charge": "+1", "above_valence_edge_in_hse06_ev": -0.44, "below_conduction_edge_in_hse06_ev": 5.71, "notes_on_hse06": ["Here it lies within the valence band."]}, {"from_charge": "0", "to_charge": "−1", "above_valence_edge_in_hse06_ev": 3.55, "below_conduction_edge_in_hse06_ev": 1.73}, {"from_charge": "−1", "to_charge": "0", "above_valence_edge_in_hse06_ev": 0.25, "below_conduction_edge_in_hse06_ev": 5.02}], "u_by_charge_in_hse06_ev": {"0": -0.49}, "states_in_hse06": [{"charge": "+1", "unpaired_electrons": 0, "carriers": "on or beside the defect", "lowest_of_the_charges_tried_at_fermi_levels": "below 1.81 eV", "formation_energy_in_r2scan_ev": 1.56, "correction_included_in_hse06_ev": 0.48, "bonds_of_the_added_Br": "O at 1.92, O at 2.08, Al at 2.69 Å", "new_bonds_between_anions": ["O62–Br111 at 2.08 Å", "O98–Br111 at 1.91 Å"], "other_minima": [{"uncorrected_energy_over_this_in_hse06_ev": 0.22, "unpaired_electrons": 0}], "unpaired_electrons_tried_in_either_method": [0, 2], "starts": {"HSE06": 2, "r²SCAN": 24}, "largest_force_ev_per_angstrom": 0.025, "relaxed_positions_of_atoms_that_moved_over_0.15_angstrom": {"Al1": [9.21, 5.59, 10.03], "Al13": [1.09, 7.61, 8.84], "Al34": [0.8, 10.17, 11.03], "Al38": [3.03, 2.24, 10.18], "O65": [0.69, 3.95, 7.44], "O68": [3.36, 5.05, 7.68], "O88": [0.14, 5.87, 1.27], "O94": [5.41, 3.79, 7.21], "O98": [0.47, 5.96, 9.23], "Br111": [2.15, 4.8, -0.3]}}, {"charge": "0", "unpaired_electrons": 1, "carriers": "on or beside the defect", "formation_energy_in_r2scan_ev": 2.59, "bonds_of_the_added_Br": "Al at 2.69 Å", "atoms_with_most_spin": [{"atom": "Br111", "spin": 0.52}, {"atom": "O61", "spin": 0.37, "from_the_added_atom_angstrom": 2.4, "bonds": "Al at 1.74, Al at 1.75 Å"}], "unpaired_electrons_tried_in_either_method": [1], "starts": {"HSE06": 2, "r²SCAN": 17}, "largest_force_ev_per_angstrom": 0.017, "relaxed_positions_of_atoms_that_moved_over_0.15_angstrom": {"Al18": [3.11, 6.6, 4.54], "Al19": [4.03, 3.44, 1.76], "Al26": [1.57, 8.74, 3.39], "Al32": [4.51, 8.74, 2.45], "O45": [4.44, 5.32, 4.73], "O51": [0.39, 3.06, 1.83], "O54": [5.89, 9.76, 2.26], "O55": [10.52, 4.44, 3.56], "O61": [2.74, 4.32, 2.52], "O62": [3.89, 3.6, 0.04], "O73": [1.91, 5.69, 5.57], "O75": [4.45, 7.32, 3.48], "O82": [4.4, 8.39, 0.65], "O86": [2.65, 8.25, 5.5], "O87": [6.18, 6.41, 1.7], "O88": [0.16, 5.79, 1.3], "O96": [4.07, 2.12, 8.73], "Br111": [3.04, 6.15, 0.96]}}, {"charge": "−1", "unpaired_electrons": 0, "lowest_of_the_charges_tried_at_fermi_levels": "above 1.81 eV", "formation_energy_in_r2scan_ev": 3.35, "correction_included_in_hse06_ev": -0.04, "bonds_of_the_added_Br": "Al at 2.55, Al at 2.64, Al at 2.81 Å", "unpaired_electrons_tried_in_either_method": [0], "starts": {"HSE06": 1, "r²SCAN": 15}, "largest_force_ev_per_angstrom": 0.039, "relaxed_positions_of_atoms_that_moved_over_0.15_angstrom": {"Al13": [1.27, 7.24, 9.01], "O60": [2.98, 7.9, 8.61], "O61": [2.78, 4.4, 2.9], "O62": [3.89, 3.62, 0.14], "O66": [8.23, 4.46, 0.9], "O71": [0.6, 8.15, -0.31], "O82": [4.37, 8.38, 0.62], "O88": [0.03, 5.8, 1.34], "Br111": [2.78, 6.13, 0.69]}}]}